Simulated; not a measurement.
{"film": "amorphous In–Zn oxide (In:Zn = 5:1)", "defect": "one added H", "series": "Added H atoms in amorphous In–Zn oxide (In:Zn = 5:1), from site to site", "method": "Plane-wave PAW DFT in our DFT code, at the one k-point (¼, ¼, ¼) and at the film's own fixed lattice. r²SCAN found the structures, with the middle of a smooth cutoff at 330 eV in the searches and then at 540 eV. HSE06, DD-PBE0 and HISS are single points at those structures, at 510 eV. DD-PBE0 has 1/ε∞ = 0.244 of exact exchange, by the film's calculated ε∞, and HISS is a double range-separated hybrid. An even number of electrons was relaxed without spin, and then tested for a lower magnetic state in r²SCAN, but in the hybrids only at saddles with a narrow gap. \"HSE06, relaxed\" is no single point, but has each structure converged again in HSE06. At each charge DFT relaxed starting structures about the site, and for a full shell that stayed there a learned potential proposed more. The lowest form at the site was taken, which needn't be the lowest in the cell. Where hops were searched, it then settled, step by step, into any lower minimum that it reaches with its electrons kept, either over less than 0.2 eV or, if that minimum is no hop away, by a way no higher than its lowest hop. Values are for the settled form unless they say otherwise. H was searched throughout one sphere, of radius 3.5 Å about an O, so its forms lie at different places. At +1 it's a hydroxyl. At −1 it was searched as H⁻ on metal, and separately as a hydroxyl beside two electrons that metals trap within 4.2 Å of the H, and a level takes the lower of those in each method unless it says otherwise. That second search mostly began by drawing two metals together as the O between them made way. It had no learned potential, hops or settling, so how fast its form arises is unknown, and charge 0 wasn't started from it. A formation energy has the Fermi level at the conduction edge, counts O from ½O₂ and H from ½H₂ at rest, and has Kumagai and Oba's correction for a charge's images. A level (q/q′) is the Fermi level at which those charges tie. Levels are counted from the same method's conduction edge in the perfect cell, with its atoms at rest, so a negative one is in the gap and a positive one in the band. That edge is at Γ, from a 2×2×2 mesh. Electrons that spread over more than a quarter of the atoms are the band's, and give no value. Atoms' shares and charges, lengths and harmonic wavenumbers are r²SCAN's. A free energy adds the ideal gas and three modes for each atom that comes or goes, and no other change in the film's vibrations or edges. To see whether the glass itself had relaxed, each full shell's form was undone, with any missing O put back in the best of up to 25 holes. A form one hop away wasn't, and may include such a gain. It's the end of one of the lowest few hops, and others may end lower. In, Ga and Zn count as bonded to O within 2.65, 2.35 and 2.5 Å, and to H within 2.45, 2.2 and 2.25. A bond to O is broken or made if it passes that by 0.15 Å on both sides. Coordinates are in Å from the O, the vacant site, the H or the middle of two H.", "film's_making": "The film is modelled by 7 cubic, periodic and stoichiometric cells of 174 atoms, with no surface and no hydrogen of their own. A learned potential cooled each from a melt, at 30 K/ps from 1,900 to 700 K, at no pressure. Most compositions were cooled more slowly, but those like this one then tend to crystallise. 1 more of this film's cells was dropped for beginning to crystallise. r²SCAN relaxed the cells to zero pressure, though a cube keeps a shear stress of about 1 GPa, and aged them: it put a vacancy (neutral, and +2) or a proton at each O, or a hydride beside each metal atom, relaxed, undid that and relaxed again, and kept any form that was over 0.04 eV lower with no O–O or metal–metal bond. A wider search can still find lower ones. A sputtered or ALD film isn't made so, and its structure may differ.", "known_errors": "At 34 sites r²SCAN's search was repeated with twice the effort and another seed. Of their 60 forms, 49 kept their energy within 0.05 eV. Seven came out lower, by up to 0.4 eV (about 30% of r²SCAN's gap), and four higher, by up to 0.75. Forms in five compositions were relaxed again in cells eight times as large, in r²SCAN at the lower cutoff and with no new search. Some bare vacancies then gave their electrons to the band, and fell by 0.4 to 1.5 eV (30% of r²SCAN's gap or more), so the small cell can hold forms that a film wouldn't. They were all three neutral ones whose filled level lay within 0.3 eV of the conduction edge, three of 13 from there to 0.7, and seven of nine at +1 within 0.6, but none of 13 deeper forms. With electrons kept at the defect, 39 levels moved by 0.05 eV (root mean square; 4% of that gap), and 81 formation energies by 0.06, but 20 others, in which more than five atoms move over 0.5 Å, by 0.18 (15%). At the same structures, 16 r²SCAN levels differed in VASP by 0.04 eV, and 40 formation energies by 0.07 (root mean squares; 3 and 5% of the gap). From each method's conduction edge, 29 levels lay on average 0.57 eV higher in r²SCAN than in the RPA with G₀W₀'s edge, and 0.40 higher in HSE06 (19 and 14% of G₀W₀'s gap). DD-PBE0's and HISS's differed from the RPA's by 2 and 5% of it (root mean squares), though their gaps are 17% wider. Those tests were made before the hydroxyl was searched at −1. With about twice the starts its energy stayed within 0.05 eV at 17 of 24 sites, fell at six, by up to 0.3 eV (about 25% of r²SCAN's gap), and rose at one, by 0.4. A site then also starts from the whole cell's other minima, which lowered about one in eight, by a median of 0.3 eV and up to 1.2. Others may be missed by as much. In cells eight times as large, 20 forms with two electrons trapped beside one H were relaxed again too. Five of the nine whose filled level lay over r²SCAN's conduction edge or within 0.3 eV of it gave them to the band, but none of 11 deeper ones. With their electrons kept, their levels moved by 0.05 eV (root mean square; 3% of r²SCAN's gap). With the hydroxyl, 13 r²SCAN levels differed in VASP by 0.02 eV (2% of the gap), and 11 lay on average 0.57 eV over the RPA's, HSE06's 0.36 over, DD-PBE0's 0.04 under and HISS's 0.06 over (19, 12, 1 and 2% of G₀W₀'s gap). The correction for images puts its whole charge at the H, which by a model of two point charges lowers its level by about 0.02 eV.", "lab_check": "We found no measured thermodynamic level or formation energy of this defect in an amorphous film, so those and their trends with composition are unchecked. r²SCAN and HSE06 make H a shallow donor in crystalline ZnO, In₂O₃ and β-Ga₂O₃, as H or muonium is observed to be, while DD-PBE0 and HISS put its (+1/−1) level 0.3 eV under β-Ga₂O₃'s conduction edge. In dense amorphous InGaZnO₄ each method makes the lowest H⁺ stabler than the lowest H⁻ up to the conduction edge, in all eight cells, and in HSE06 no neutral atom was stable at any of 58 sites, as measured carriers and muons imply. A hydroxyl beside two trapped electrons, which was searched after that check, is stabler than the cell's lowest H⁺ at the edge in one of them in DD-PBE0 and HISS, and in none in r²SCAN or HSE06. With no bar set, H⁻'s filled level there (at the 50 or so sites where it stood out from the valence band) was on average 27% shallower in HSE06 than a measured state that grows with H but may be OH's, and 3 to 6% deeper in HISS and DD-PBE0. Five of hydrogen's harmonic wavenumbers in crystalline ZnO and In₂O₃ were 5.3% from measured ones in r²SCAN (root mean square, with the stretches' anharmonicity taken out), which just misses our bar of 5%. HSE06's gap of amorphous InGaZnO₄ is 21% under measured ones, and DD-PBE0's and HISS's are 8 to 9% over.", "cell": {"atoms": "In60 Zn12 O102", "side_Å": 13.24, "film's_density_g/cm³": 6.63}, "site": "cell 3, site 139, an O that was chosen at random, apart from its cell's others", "cell's_gap_eV": {"r²SCAN": 0.94, "HSE06": 1.91, "DD-PBE0": 2.54, "HISS": 2.8, "HSE06, relaxed": 2.0}, "calculated_static_permittivity_in_the_correction": 15.4, "charges": [{"charge": "+1", "starting_structures": "55, of which 21 went to another place or bonding", "hydrogen_is": "a hydroxyl", "hydrogen": [{"nearest_O_Å": 0.971, "next_O_Å": 2.16, "between_those_O_Å": 2.8, "nearest_O's_metals": "In at 2.19 Å (5 O), In at 2.28 Å (6 O), In at 2.32 Å (6 O)", "Bader_charge_e": 0.58}], "from_the_chosen_site_Å": 4.73, "film's_change": {"furthest_move": "In by 0.20 Å"}, "atoms_within_3.5_Å_xyz": "H 0.00 0.00 0.00; O -0.74 -0.15 -0.61; O 1.50 -1.51 0.35; In -0.21 -2.35 -0.88; In -0.57 1.10 -2.39; In -2.59 0.82 0.42; Zn 1.53 -0.68 2.20; O 0.49 0.98 2.53; O 1.54 0.66 -2.20; Zn 2.54 -0.61 -0.98; O -1.94 -0.49 1.95; Zn 0.18 2.56 1.50; O 1.00 3.29 -0.08; O -1.72 2.87 0.80; O -2.71 1.20 -1.77", "H's_wavenumbers_cm⁻¹": [3656, 858, 747], "formation_energy_eV": {"r²SCAN": -1.5, "HSE06": -1.37, "DD-PBE0": -1.09, "HISS": -1.04, "HSE06, relaxed": -1.3}, "of_which_the_images'_correction_in_r²SCAN_eV": 0.1, "to_add_for_a_free_energy_eV": {"for its H, against 0.05 bar of H₂": {"100 °C": 0.44, "250 °C": 0.56}}}, {"charge": "0", "searched_without": "any start from the hydroxyl beside trapped electrons, which with one electron may be a form too, and the lowest", "starting_structures": "3, of which 2 gave electrons to the conduction band", "hydrogen_is": "H on metal", "hydrogen": [{"nearest_O_Å": 2.181, "its_metals": "Zn at 1.85 Å (4 O)", "Bader_charge_e": -0.07}], "from_the_chosen_site_Å": 3.55, "film's_change": {"furthest_move": "O by 0.11 Å"}, "formation_energy_eV": {"r²SCAN": 2.11, "HSE06": 2.31, "DD-PBE0": 2.31, "HISS": 2.35, "HSE06, relaxed": 2.3}}, {"charge": "−1", "searched_as": "H⁻ on metal", "starting_structures": "45, of which 4 went to another place or bonding and 17 gave electrons to the conduction band", "hydrogen_is": "H on metal", "hydrogen": [{"nearest_O_Å": 2.409, "its_metals": "In at 1.89 Å (4 O), In at 1.98 Å (6 O)", "Bader_charge_e": -0.42}], "from_the_chosen_site_Å": 3.95, "film's_change": {"furthest_move": "O by 0.76 Å", "move_over_0.5_Å": "2 O and 2 In", "bonds_broken": "4 In–O", "bonds_made": "3 In–O"}, "atoms_within_3.5_Å_xyz": "H 0.00 0.00 0.00; In -0.08 1.72 -0.76; In 0.50 0.28 1.90; O 2.34 0.45 0.38; O -1.57 -0.32 1.90; O -1.10 0.66 -2.18; O -0.56 2.20 1.38; In 2.31 -0.59 -1.57; O 1.68 -2.37 -0.70; O 1.81 1.42 -1.91; Zn -2.85 -1.10 0.58; O 1.12 -1.83 2.49; Zn -2.03 -0.96 -2.61", "H's_wavenumbers_cm⁻¹": [1269, 1028, 777], "highest_filled_Kohn–Sham_level_with_over_8%_on_H,_where_near_or_over_the_valence_edge_eV": {"r²SCAN": -0.68, "HSE06": -1.49, "DD-PBE0": -2.12, "HISS": -2.24, "HSE06, relaxed": -1.62}, "formation_energy_eV": {"r²SCAN": 1.83, "HSE06": 1.67, "DD-PBE0": 1.39, "HISS": 1.29, "HSE06, relaxed": 1.63}, "of_which_the_images'_correction_in_r²SCAN_eV": 0.08, "a_lower_form_one_hop_away": {"hop": "H moves among the metals", "barrier_in_r²SCAN_eV": 0.21, "formation_energy_eV": {"r²SCAN": 1.74, "HSE06": 1.51, "DD-PBE0": 1.23, "HISS": 1.01, "HSE06, relaxed": 1.41}}, "to_add_for_a_free_energy_eV": {"for its H, against 0.05 bar of H₂": {"100 °C": 0.31}}}, {"charge": "−1", "searched_as": "a hydroxyl beside two trapped electrons", "starting_structures": "94, of which 79 gave electrons to the conduction band and 2 trapped their charge elsewhere in the film", "hydrogen_is": "a hydroxyl", "hydrogen": [{"nearest_O_Å": 0.973, "next_O_Å": 2.26, "between_those_O_Å": 3.05, "nearest_O's_metals": "Zn at 2.25 Å (4 O), In at 2.25 Å (4 O), In at 2.40 Å (6 O)", "Bader_charge_e": 0.55}], "trapped_electrons": {"of_the_highest_filled_level": "In with 4 O has 16% (and gains 0.47 e), In with 4 O has 14% (and gains 0.46 e)", "closest_of_those_metals": "In–In at 2.98 Å, against 3.55 in the perfect film"}, "from_the_chosen_site_Å": 3.3, "film's_change": {"furthest_move": "O by 1.24 Å", "move_over_0.5_Å": "1 O and 1 In", "bonds_broken": "3 In–O", "bonds_made": "2 In–O"}, "atoms_within_3.5_Å_xyz": "H 0.00 0.00 0.00; O 0.19 0.45 -0.84; O -0.95 0.52 1.98; Zn -2.42 -0.19 0.78; Zn -1.38 -0.15 -2.34; In 1.05 1.27 2.24; In 0.13 2.69 -0.78; O -2.38 -1.09 -1.01; O 2.27 -1.61 -0.55; In 2.53 0.31 -1.33; O 2.60 1.34 0.67; In 0.64 -2.61 -1.47; O -0.29 -3.14 0.30; O 1.64 -0.91 2.66; O 0.13 -1.28 -3.09; O -0.05 3.06 1.43", "H's_wavenumbers_cm⁻¹": [3604, 808, 637], "trapped_electrons'_Kohn–Sham_level_eV": {"r²SCAN": 0.19, "HSE06": -0.17, "DD-PBE0": -0.74, "HISS": -0.48, "HSE06, relaxed": -0.48}, "formation_energy_eV": {"r²SCAN": 1.28, "HSE06": 1.29, "DD-PBE0": 1.01, "HISS": 1.3, "HSE06, relaxed": 1.22}, "of_which_the_images'_correction_in_r²SCAN_eV": 0.05, "relaxed_at_+1,_in_r²SCAN_at_the_lower_cutoff": {"over_the_form_given_at_+1_eV": 0.35, "film's_furthest_atom_from_its_first_place_Å": 0.87}}], "level_(+1/−1)_from_the_conduction_edge_eV": {"r²SCAN": 1.39, "HSE06": 1.33, "DD-PBE0": 1.05, "HISS": 1.17, "HSE06, relaxed": 1.26}, "that_level_with_each_form_at_−1_eV": {"searched as H⁻ on metal": {"r²SCAN": 1.66, "HSE06": 1.52, "DD-PBE0": 1.24, "HISS": 1.17, "HSE06, relaxed": 1.47}, "searched as a hydroxyl beside two trapped electrons": {"r²SCAN": 1.39, "HSE06": 1.33, "DD-PBE0": 1.05, "HISS": 1.17, "HSE06, relaxed": 1.26}}, "that_level_with_the_lower_forms_one_hop_away_eV": {"r²SCAN": 1.39, "HSE06": 1.33, "DD-PBE0": 1.05, "HISS": 1.03, "HSE06, relaxed": 1.26}, "stable_charge_at_the_conduction_edge,_before_any_hop": {"r²SCAN": "+1", "HSE06": "+1", "DD-PBE0": "+1", "HISS": "+1", "HSE06, relaxed": "+1"}, "those_methods_agree_on_it": true, "repeats": [{"method": "r²SCAN in VASP 6.6.1, with its usual PAW potentials (In_d, Ga_d, Zn, O and H), at 600 eV and at the same k-point and structures. Where a filled level lies within 0.5 eV of the conduction edge, the lower of a singlet and a triplet is taken. A charged cell's PBEsol start warns of BRMIX, as it begins from neutral atoms. The gases, the alignment, the gap and the edge are VASP's own, the last two from a run at Γ alone.", "cell's_gap_eV": 0.94, "formation_energy_by_charge,_with_the_first_form_at_−1_eV": {"+1": -1.48, "−1": 1.85}, "level_(+1/−1)_with_the_first_form_at_−1,_from_the_conduction_edge_eV": 1.67}], "notes": ["At charge +1, it settled outside the places or the bonding that were searched, and the values are for where it went.", "In the first form at −1, it settled outside the places or the bonding that were searched, and the values are for where it went.", "In the second form at −1, in r²SCAN and HSE06, the highest filled level lies over the conduction edge or within 0.3 eV of it, so in a larger cell the band may take its electrons."], "note_on_the_runs": "A run of rough relaxations has up to four, with the time of all and the steps of the longest.", "run_times": ["rough r²SCAN relaxations of a search, in our DFT code, 29 runs (174 to 175 atoms): 53 to 491 s each on 8 vCPUs (AMD EPYC, Intel Xeon).", "relaxations with a learned potential, and not DFT, 2 runs (175 atoms): 5 to 8 s each on one shared H100.", "rough r²SCAN relaxations of a search, in our DFT code, 33 runs (174 to 175 atoms): 104 to 2,727 s each on 4 vCPUs (AMD EPYC, Intel Xeon).", "r²SCAN relaxation and single point, in our DFT code, 6 runs (174 to 175 atoms): 169 to 397 s each on 8 vCPUs (AMD EPYC, Intel Xeon).", "single points in HSE06, DD-PBE0, HISS, with the search for lower states, in our DFT code, 5 runs (174 to 175 atoms): 46 to 92 s each on one H100.", "HSE06 relaxation and single point, in our DFT code, 5 runs (174 to 175 atoms): 23 to 46 s each on one H100.", "r²SCAN force constants by finite differences, in our DFT code, 3 runs (175 atoms): 172 to 1,101 s each on 8 vCPUs (AMD EPYC, Intel Xeon).", "the molecule H₂ in each method, in our DFT code (2 atoms): 63 s on one H200.", "single points in r²SCAN, HSE06, DD-PBE0, HISS, with the search for lower states, in our DFT code (174 atoms): 148 s on one H100.", "single points in HSE06, with the search for lower states, in our DFT code (174 atoms): 44 s on one H100."]}